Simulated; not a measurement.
{"material": "amorphous SiO₂/largely crystalline HfO₂ with an oxide layer of 50% Sr and 50% V", "family": "dipole layers between amorphous silica and largely crystalline hafnia", "design": {"dopant": "V", "codopant": "Sr", "share": 50}, "added_cations_1e14_per_cm2": {"Sr": 3.63, "V": 3.63}, "method": "Learned potentials made this structure. NEP89 quenched the two films, and PET-MAD relaxed them, and then, with every mass set to 25 u, melted the middle of the stack at 5000 K, held it at 3200 K for 4.5 ps, cooled it to 1400 K in 9 ps and then to 100 K, and relaxed it. r²SCAN at 500 eV (PAW, Γ point, dipole correction) then relaxed it for up to 12 steps, towards 0.12 eV/Å. Atoms tagged 0 stayed where the potentials put them, and those tagged 2 moved as one body. The undoped stacks' and crystalline oxides' values were calculated beforehand in the DFT code, with the same PAW files. A threshold shift is the vacuum step of a blank, which is the same stack with a layer of HfO₂, less this stack's.", "check_against_measurements": "This method missed its check: for six elements, differences between mean shifts were 0.32 V off, where 0.25 was allowed and predicting no change gives 0.44. That supports a large change's direction, and not its size. The other quantities are unchecked. Measured with Sr alone, in other stacks: the most negative of five caps of unknown dose (Kirsch et al., Applied Physics Letters, 2008), whose shifts were 0.25 to 0.6 V in size (Sivasubramani et al., VLSI Symposium 2007). No measured shift was compared for V.", "limits": "There is no silicon channel, gate metal or fixed charge, and the layer was put at the interface by hand. The potentials have no explicit long-range electrostatics. PET-MAD's energies favour large dipoles more than r²SCAN's do, so it probably exaggerates differences between layers. The slab's free faces can set its gap. The melt's height is fixed by an assumed volume for each oxide, which the added thickness mostly repeats.", "note": "This is one small glass. Its step scatters from glass to glass by 0.6 to 1.2 V, depending on the layer, so only the mean of many is a prediction. A state's shares are as the DFT code divides it among the atoms, and another division would give other shares.", "zero_of_the_shifts": "The blank only adds HfO₂ to HfO₂, which should shift nothing, yet its vacuum step lies 0.26 ± 0.05 V from that of the stack with no layer, for an unknown cause. So the zero of these shifts is unsure by about that much, and those from the blank were mostly more negative than the measured ones.", "threshold_shift_of_all_cells_V": {"mean": -0.648, "standard_error": 0.08, "cells": 126, "mean_from_the_stack_with_no_layer": -0.387}, "r2SCAN": {"vacuum_step_hafnia_less_silica_eV": 0.295, "slab_gap_eV": 1.426, "highest_filled_state_shares": {"O": 0.95, "Si": 0.0, "Hf": 0.05, "Sr": 0.0, "V": 0.0}, "lowest_empty_state_shares": {"O": 0.25, "Si": 0.01, "Hf": 0.01, "Sr": 0.01, "V": 0.72}, "threshold_shift_V": -1.18, "largest_force_left_eV_per_angstrom": 1.4, "dopants": {"Sr": {"effective_coordination_number": 5.46, "oxygen_bond_angstrom": 2.548, "share_of_its_oxygens_on_Si": 0.47, "share_of_its_oxygens_on_Hf": 0.47}, "V": {"effective_coordination_number": 3.92, "oxygen_bond_angstrom": 1.722, "share_of_its_oxygens_on_Si": 0.25, "share_of_its_oxygens_on_Hf": 0.5}}, "Si_O_Si_bridges": 42, "oxygens_on_one_Si": 11, "O_O_bonds": 0}, "structure_from_the_learned_potentials": {"cell_angstrom": [10.5, 10.5, 30.0], "elements": "O Si O O O O Si O O O Si O O Si O O Si Si Si O O Si O O O Si Si O Si O O O Si O O Si Si O O Si O Si O Si O O O O Si Si O O Si O O Si O O Si O O O O O O O Si O O O Si O O O Hf O O O O O Hf O O Hf O O Hf O O O Hf O O O Hf O O O Hf O Hf O O O O O O O O O O O Hf O O Hf Hf Hf O O Hf O O Hf Hf Hf Hf Hf Hf Hf O O O Hf Hf Hf O O O O O O Hf O Sr V O O O O Sr O O O Sr Sr O O O V O O O V O V", "tags": "0100100010110011011101001011001101001001100010000001001000010111011011111122122211121122122121122121112221121222221121222221212221111111211112121111111111111111111111", "positions_angstrom": [[7.891, 5.193, 6.606], [9.833, 10.187, 10.646], [6.822, 0.282, 8.335], [1.609, 0.13, 8.286], [2.057, 1.494, 10.464], [0.536, 1.276, 6.164], [8.693, 3.921, 7.27], [8.406, 7.182, 8.307], [3.743, 9.285, 12.522], [0.491, 7.145, 8.199], [8.758, 3.63, 10.331], [8.071, 2.172, 9.993], [2.058, 3.404, 5.656], [9.74, 7.282, 9.245], [10.063, 6.218, 10.399], [6.77, 8.619, 10.228], [4.563, 2.6, 8.544], [4.156, 8.631, 13.984], [2.453, 4.802, 13.021], [8.06, 4.466, 11.476], [5.439, 8.671, 8.039], [10.046, 9.848, 13.635], [3.94, 5.146, 5.517], [1.858, 6.798, 5.926], [1.966, 5.158, 9.615], [4.308, 0.776, 6.216], [3.443, 5.61, 9.188], [8.509, 10.024, 14.122], [6.03, 9.64, 9.189], [7.02, 7.79, 6.133], [6.197, 10.038, 12.473], [4.168, 1.334, 12.129], [7.302, 1.797, 8.601], [9.859, 8.772, 9.854], [4.41, 7.724, 5.771], [0.564, 7.515, 6.603], [7.368, 9.172, 11.656], [9.622, 7.086, 5.975], [4.414, 2.258, 5.467], [3.185, 2.292, 11.278], [8.307, 10.376, 11.129], [1.221, 1.483, 9.088], [6.127, 2.892, 8.642], [3.434, 6.524, 6.253], [1.184, 5.467, 12.148], [3.928, 3.719, 7.59], [5.436, 10.142, 5.858], [4.317, 1.161, 7.807], [8.194, 6.815, 6.726], [3.628, 3.622, 6.001], [8.135, 2.38, 7.318], [1.666, 4.748, 14.481], [0.884, 2.815, 6.585], [3.536, 6.479, 7.863], [10.282, 0.931, 9.695], [1.424, 10.497, 6.664], [8.848, 4.271, 8.83], [2.868, 0.084, 5.928], [5.616, 8.594, 6.422], [10.427, 3.647, 10.652], [0.703, 9.109, 6.345], [5.471, 7.691, 13.773], [2.525, 3.309, 12.316], [4.906, 10.314, 10.18], [10.112, 3.799, 6.496], [4.012, 2.92, 10.02], [0.701, 5.077, 10.654], [1.507, 2.741, 8.101], [4.661, 5.644, 10.093], [7.805, 7.98, 12.621], [4.723, 10.357, 11.811], [0.059, 10.015, 12.09], [0.45, 0.513, 14.378], [8.12, 0.824, 18.766], [10.156, 0.636, 23.004], [8.409, 10.019, 22.717], [10.085, 1.15, 20.742], [6.657, 9.697, 24.529], [8.408, 7.296, 22.525], [8.404, 2.046, 22.517], [8.315, 7.42, 20.413], [1.192, 6.808, 16.23], [6.339, 3.208, 19.885], [4.906, 8.55, 24.106], [4.608, 8.592, 19.057], [1.166, 0.788, 18.622], [1.405, 8.552, 24.109], [1.405, 4.773, 22.719], [9.819, 3.092, 14.484], [4.906, 10.02, 22.714], [8.405, 3.297, 24.103], [4.936, 5.561, 18.896], [8.407, 4.771, 22.717], [6.837, 5.954, 20.815], [6.471, 9.654, 18.96], [3.157, 2.005, 24.473], [3.161, 7.256, 24.482], [6.647, 0.776, 20.881], [6.656, 5.885, 23.008], [3.156, 0.794, 20.918], [9.879, 0.034, 18.135], [4.909, 9.697, 15.013], [4.904, 4.772, 22.718], [6.653, 7.257, 24.477], [6.655, 2.005, 24.471], [3.449, 6.002, 20.902], [7.004, 4.847, 14.157], [4.902, 7.297, 22.522], [8.889, 8.924, 19.149], [4.904, 2.046, 22.517], [10.152, 2.003, 24.476], [1.405, 10.021, 22.716], [3.156, 0.636, 23.002], [1.403, 7.299, 22.527], [6.652, 8.626, 20.76], [8.219, 2.053, 20.338], [8.407, 8.549, 24.108], [3.065, 4.789, 19.361], [3.155, 9.698, 24.529], [1.402, 2.048, 22.519], [4.904, 3.297, 24.103], [10.158, 9.696, 24.532], [10.153, 7.254, 24.485], [10.473, 5.154, 19.228], [10.155, 5.887, 23.011], [1.512, 1.81, 20.326], [1.404, 3.299, 24.105], [6.658, 0.634, 23.001], [3.155, 5.887, 23.01], [6.859, 8.943, 14.661], [1.682, 6.094, 18.824], [1.215, 3.756, 20.009], [2.958, 4.568, 17.126], [8.429, 7.809, 17.297], [4.904, 1.77, 20.296], [5.116, 7.178, 20.336], [6.655, 4.445, 24.531], [6.849, 7.351, 18.655], [2.111, 9.306, 16.66], [9.945, 6.182, 20.867], [5.178, 0.661, 18.665], [10.155, 4.444, 24.533], [6.997, 4.894, 18.955], [3.154, 4.445, 24.533], [5.94, 5.854, 12.078], [1.278, 8.297, 15.583], [3.813, 5.52, 12.995], [1.66, 2.481, 15.967], [8.883, 6.216, 18.522], [7.734, 7.121, 15.478], [9.318, 5.429, 13.379], [9.628, 1.381, 16.62], [0.226, 4.473, 17.088], [7.056, 9.272, 16.861], [3.26, 0.828, 17.2], [3.626, 7.254, 17.198], [5.089, 5.953, 15.797], [9.997, 8.984, 16.81], [7.138, 4.635, 16.98], [0.06, 1.916, 15.326], [3.413, 2.768, 19.329], [8.788, 3.802, 19.494], [2.824, 7.982, 14.613], [6.652, 5.578, 15.606], [0.115, 8.421, 14.189], [1.612, 4.28, 16.19]]}, "structure_after_r2SCAN": {"cell_angstrom": [10.5, 10.5, 30.0], "elements": "O Si O O O O Si O O O Si O O Si O O Si Si Si O O Si O O O Si Si O Si O O O Si O O Si Si O O Si O Si O Si O O O O Si Si O O Si O O Si O O Si O O O O O O O Si O O O Si O O O Hf O O O O O Hf O O Hf O O Hf O O O Hf O O O Hf O O O Hf O Hf O O O O O O O O O O O Hf O O Hf Hf Hf O O Hf O O Hf Hf Hf Hf Hf Hf Hf O O O Hf Hf Hf O O O O O O Hf O Sr V O O O O Sr O O O Sr Sr O O O V O O O V O V", "tags": "0100100010110011011101001011001101001001100010000001001000010111011011111122122211121122122121122121112221121222221121222221212221111111211112121111111111111111111111", "positions_angstrom": [[7.891, 5.193, 6.606], [9.831, 10.217, 10.532], [6.822, 0.282, 8.335], [1.609, 0.13, 8.286], [1.988, 1.551, 10.507], [0.536, 1.276, 6.164], [8.693, 3.921, 7.27], [8.406, 7.182, 8.307], [3.848, 9.177, 12.635], [0.491, 7.145, 8.199], [8.803, 3.625, 10.324], [8.072, 2.187, 9.992], [2.058, 3.404, 5.656], [9.74, 7.282, 9.245], [10.141, 6.244, 10.41], [6.805, 8.624, 10.198], [4.563, 2.6, 8.544], [4.33, 8.48, 14.061], [2.674, 4.967, 12.85], [8.138, 4.495, 11.455], [5.439, 8.671, 8.039], [10.241, 9.827, 13.436], [3.94, 5.146, 5.517], [1.858, 6.798, 5.926], [2.082, 5.165, 9.696], [4.308, 0.776, 6.216], [3.544, 5.565, 9.166], [8.689, 9.903, 13.89], [6.03, 9.64, 9.189], [7.02, 7.79, 6.133], [6.257, 10.001, 12.448], [4.116, 1.22, 12.146], [7.302, 1.797, 8.601], [9.819, 8.798, 9.76], [4.41, 7.724, 5.771], [0.564, 7.515, 6.603], [7.435, 9.171, 11.618], [9.622, 7.086, 5.975], [4.414, 2.258, 5.467], [3.208, 2.254, 11.296], [8.332, 10.4, 11.08], [1.221, 1.483, 9.088], [6.127, 2.892, 8.642], [3.434, 6.524, 6.253], [1.184, 5.379, 12.204], [3.928, 3.719, 7.59], [5.436, 10.142, 5.858], [4.317, 1.161, 7.807], [8.194, 6.815, 6.726], [3.628, 3.622, 6.001], [8.135, 2.38, 7.318], [2.454, 4.956, 14.471], [0.884, 2.815, 6.585], [3.536, 6.479, 7.863], [10.239, 0.966, 9.577], [1.424, 10.497, 6.664], [8.848, 4.271, 8.83], [2.868, 0.084, 5.928], [5.616, 8.594, 6.422], [10.48, 3.648, 10.585], [0.703, 9.109, 6.345], [5.665, 7.599, 13.785], [2.777, 3.406, 12.309], [4.88, 10.23, 10.205], [10.112, 3.799, 6.496], [4.029, 2.826, 10.022], [0.76, 5.07, 10.669], [1.507, 2.741, 8.101], [4.85, 5.525, 9.891], [7.913, 7.904, 12.464], [4.746, 10.267, 11.849], [0.177, 10.034, 11.88], [0.625, 0.493, 14.148], [9.065, 0.33, 18.549], [11.097, 0.403, 22.679], [9.349, 9.787, 22.392], [11.05, 0.905, 20.378], [7.597, 9.465, 24.204], [9.348, 7.063, 22.2], [9.344, 1.814, 22.193], [9.279, 7.233, 20.076], [0.598, 6.941, 16.221], [7.315, 2.908, 19.596], [5.846, 8.317, 23.781], [5.422, 8.406, 18.886], [2.161, 0.847, 18.285], [2.346, 8.319, 23.785], [2.345, 4.54, 22.395], [10.307, 3.193, 14.453], [5.846, 9.788, 22.39], [9.346, 3.064, 23.779], [5.898, 5.345, 18.694], [9.347, 4.538, 22.393], [7.797, 5.741, 20.464], [7.227, 9.5, 18.674], [4.097, 1.772, 24.148], [4.101, 7.023, 24.157], [7.525, 0.526, 20.551], [7.596, 5.652, 22.684], [4.065, 0.568, 20.598], [10.96, -0.194, 17.884], [5.088, 9.55, 15.109], [5.844, 4.54, 22.394], [7.593, 7.024, 24.152], [7.595, 1.772, 24.147], [4.307, 5.863, 20.569], [6.996, 4.887, 14.035], [5.842, 7.064, 22.197], [10.314, 8.448, 18.707], [5.844, 1.814, 22.193], [11.093, 1.771, 24.152], [2.346, 9.789, 22.392], [4.096, 0.403, 22.678], [2.343, 7.066, 22.202], [7.654, 8.441, 20.453], [9.156, 1.732, 20.01], [9.348, 8.316, 23.783], [3.976, 4.645, 19.028], [4.095, 9.465, 24.205], [2.343, 1.816, 22.195], [5.845, 3.064, 23.779], [11.098, 9.463, 24.208], [11.094, 7.021, 24.161], [11.321, 4.91, 18.877], [11.096, 5.654, 22.687], [2.48, 1.702, 20.052], [2.344, 3.067, 23.781], [7.598, 0.401, 22.677], [4.095, 5.655, 22.686], [7.14, 8.825, 14.675], [2.542, 5.879, 18.338], [2.124, 3.648, 19.728], [3.89, 4.01, 16.871], [9.273, 7.608, 17.003], [5.802, 1.553, 20.029], [6.048, 6.954, 20.065], [7.595, 4.213, 24.206], [7.805, 7.371, 18.359], [2.048, 9.324, 16.728], [10.875, 5.944, 20.515], [5.947, 0.494, 18.337], [11.095, 4.212, 24.209], [7.901, 4.589, 18.696], [4.094, 4.213, 24.208], [6.092, 5.95, 11.891], [1.24, 8.318, 15.5], [3.83, 5.859, 12.409], [2.439, 2.24, 15.331], [9.609, 5.871, 18.2], [8.175, 6.978, 15.257], [9.367, 5.657, 13.276], [10.53, 1.474, 16.634], [1.174, 4.087, 16.848], [7.623, 9.109, 16.603], [4.061, 0.753, 16.776], [3.93, 7.544, 17.198], [5.496, 6.115, 15.992], [10.253, 9.29, 16.149], [7.65, 4.481, 16.684], [0.607, 1.94, 15.126], [4.345, 2.676, 19.235], [9.736, 3.468, 19.139], [2.989, 7.9, 14.801], [6.952, 5.572, 15.535], [0.421, 8.402, 13.875], [2.524, 3.93, 15.914]]}, "run_times": ["melt and quench of 2 cells with the learned potential PET-MAD, 64 runs (166 atoms): 2,007 to 5,670 s each on 4 vCPUs (AMD EPYC, Intel Xeon).", "r²SCAN relaxation, 128 runs (166 atoms): 115 to 1,144 s each on 16 vCPUs (AMD EPYC, Intel Xeon).", "HSE06 single point, 4 runs (166 atoms): 723 to 1,045 s each on 16 vCPUs (AMD EPYC, Intel Xeon)."]}